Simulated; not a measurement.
{"formula": "Mg4NiAg2", "space_group": "R-3m", "property": "plasma frequency and Fermi velocity", "method": {"name": "r²SCAN", "program": "The DFT code and BoltzTraP2 26.3.1", "known_error": "In our tests on 28 metals, its plasma frequencies missed the measured ones by 13% in the median and were mostly too high, most of all in the magnets Fe and FeSn, at 1.7 and 2.6 times the measured."}, "notes": ["BoltzTraP2 interpolated the bands from 1248 irreducible k-points. The sums over the Fermi surface are at 300 K, without spin–orbit coupling. The plasma frequency is Drude's, unscreened. All electrons are taken to have one mean free path λ, which isn't calculated. Correlations that make electrons heavier are left out."], "structure": {"cell": {"a": 4.514, "c": 22.059}, "sites": [["Mg", "6c", 0, 0, 0.1253], ["Mg", "6c", 0, 0, 0.3754], ["Ni", "3a", 0, 0, 0], ["Ag", "6c", 0, 0, 0.254]], "relaxed_in": "r²SCAN", "starting_structure": "a calculated one from the Alexandria database"}, "values": {"plasma_frequency_eV": 5.48, "rms_fermi_velocity_1e5_m_per_s": 7.36, "resistivity_times_mean_free_path_1e-16_ohm_m2": 12.8, "lowest_plasma_frequency_eV": 4.64, "highest_plasma_frequency_eV": 5.86, "resistivity_times_mean_free_path_along_best_axis_1e-16_ohm_m2": 11.6, "resistivity_times_mean_free_path_along_worst_axis_1e-16_ohm_m2": 16.0}, "ground_state": {"method": "r²SCAN", "program": "dft", "energy_above_hull_meV_per_atom": 83, "magnetic_order": "none"}, "notes_on_the_results": {"notes": ["The plasma frequency is 5.86 eV in the ab plane and 4.64 along c, with a root mean square of 5.48. On their own k-mesh, these sums have 0.39 states per eV and atom at the Fermi level.", "The resistivity times λ is 11.6 × 10⁻¹⁶ Ω m² in the ab plane and 16.0 along c, with a harmonic mean of 12.8."]}, "run_times": {"this_property": ["r²SCAN single point with band energies, 2 runs (7 atoms, 392 k-points): 23 s (bands at 58 k-points) and 32 s (bands at 169 k-points) on 4 vCPUs (Intel Xeon).", "r²SCAN single point with band energies, 5 runs (7 atoms, 392 k-points): from 5 s (bands at 396 k-points) to 15 s (bands at 320 k-points) on 16 vCPUs, summing to 53 s.", "BoltzTraP2, band interpolation and Boltzmann transport, 4 runs (7 atoms, 5 bands): from 10 s (58 irreducible k-points) to 17 s (1,248 irreducible k-points) on 4 vCPUs (AMD EPYC), summing to 50 s.", "Together these used 21 vCPU-minutes."]}}